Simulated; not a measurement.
{"formula": "Ag4V2O7", "space_group": "Pbca", "property": "a calculation that gave no result", "of": "relaxed structure and ground state", "method": {"name": "optB88-vdW", "program": "VASP 6.6.1", "in_general": "The crystal is relaxed with density functional theory in VASP, a plane-wave PAW code, using optB88-vdW, a nonlocal van der Waals functional, with spin. DFT starts from a learned potential's guess (PET-MAD or PET-OMat) where that lies near the starting structure, and from the starting structure too where the guess goes far. A few collinear magnetic orders are tried wherever a moment survives, and the relaxation keeps the starting symmetry unless such an order lowers it. All this is at 0 K, for perfectly ordered crystals, without zero-point energy, spin–orbit coupling or a Hubbard U. VASP gives the energies, forces and stresses, and our own optimiser moves the atoms and the cell, with the stress corrected for the finite cutoff."}, "notes": ["Its times may leave out other runs that it had begun."], "structure": {"relaxed_in": null, "starting_structure": "a measured one from the Crystallography Open Database", "before_relaxation": {"space_group": "Pbca", "cell": {"a": 10.89, "b": 13.925, "c": 18.82}, "sites": [["Ag", "8c", 0.0009, 0.1409, 0.0898], ["Ag", "8c", 0.0018, 0.6235, 0.9165], ["Ag", "8c", 0.0091, 0.1146, 0.4176], ["Ag", "8c", 0.009, 0.1303, 0.9141], ["Ag", "8c", 0.2228, 0.1011, 0.6733], ["Ag", "8c", 0.2485, 0.1221, 0.3294], ["Ag", "8c", 0.2493, 0.1295, 0.8355], ["Ag", "8c", 0.2488, 0.1576, 0.161], ["V", "8c", 0.0142, 0.7493, 0.743], ["V", "8c", 0.0174, 0.0166, 0.2421], ["V", "8c", 0.2451, 0.0032, 0.9981], ["V", "8c", 0.2446, 0.7291, 0.5012], ["O", "8c", 0.01, 0.0818, 0.7089], ["O", "8c", 0.032, 0.622, 0.2105], ["O", "8c", 0.065, 0.5067, 0.3347], ["O", "8c", 0.085, 0.74, 0.324], ["O", "8c", 0.095, 0.6945, 0.6786], ["O", "8c", 0.127, 0.6926, 0.0009], ["O", "8c", 0.132, 0.0846, 0.0049], ["O", "8c", 0.144, 0.2381, 0.7584], ["O", "8c", 0.159, 0.5031, 0.0694], ["O", "8c", 0.168, 0.232, 0.4251], ["O", "8c", 0.168, 0.6114, 0.5003], ["O", "8c", 0.172, 0.0289, 0.2271], ["O", "8c", 0.172, 0.2333, 0.5783], ["O", "8c", 0.179, 0.5078, 0.9175]]}}, "notes_on_the_results": {"notes": ["It was stopped before it finished."]}, "run_times": {"this_calculation": ["The learned potential PET-OMat, first guess at the structure, which DFT may not use (208 atoms): 1.9 min on 4 vCPUs (AMD EPYC).", "VASP, optB88-vdW single point, 2 runs (208 atoms, 2 k-points, spin-polarised, light settings): 3.1 to 3.8 h each on 32 vCPUs (AMD EPYC).", "The learned potential PET-OMat, finite-difference Hessian to precondition DFT's relaxation, 2 runs (208 atoms): 98 s to 2.1 min each on 4 vCPUs (AMD EPYC).", "VASP, optB88-vdW relaxation, unfinished, 3 runs (208 atoms, 2 k-points): 4.7 to 10 h each on 32 vCPUs, summing to 20 h.", "VASP, check of an input that wasn't run, unfinished: 2 s on 32 vCPUs (AMD EPYC).", "Together these used 853 vCPU-hours."]}}